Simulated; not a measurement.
{"formula": "GdCu3Fe4O12", "space_group": "Im-3", "property": "phonon spectrum", "method": {"name": "harmonic phonons by finite displacements in r²SCAN+U", "program": "The DFT code for the forces and phonopy 4.13 for the interpolation, with our own scripts for the force constants and sums", "known_error": "In our tests of r²SCAN on magnetic insulators, mostly with a U, the highest optical frequency at Γ, without any longitudinal shift, was typically 1% from the measured one and at worst 35% (17 crystals), and the entropy, which lacks the spins' part, up to 22% too low (4)."}, "notes": ["The force constants are from frozen waves at 3 distinct wavevectors, on a superlattice that is at least 12 Å across.", "Its magnetic state has less symmetry than its space group, as has any distortion that comes with it, which can split modes, and where it makes two kinds of one named point, the softer is listed.", "The LO–TO splitting is from Born charges and ε∞ found by perturbation theory with PBEsol+U, on the crystal as relaxed in PBEsol+U, with a U of 3.5 eV on Fe, so the longitudinal modes and the highest frequency are less sure than the rest.", "The optical frequencies at Γ are without the shift of the longitudinal modes.", "The sums over the modes are given whether or not the crystal survives to each temperature, and leave out anharmonicity, thermal expansion and the spins' part.", "An instability between the calculated wavevectors could be missed, as could a weak one to a uniform strain.", "The Debye temperature is that of a Debye spectrum with the same mean frequency, and can lie far from the usual one, which rests on the sound waves.", "The dispersion's lines are in the reciprocal axes of the conventional cell, and run from Γ up to the wave that doubles the primitive cell. A point with * is interpolated, which is least sure for the lowest branches, and can make a real mode imaginary. At ζ = 0 the longitudinal modes have their shift for that direction.", "The remaining notes are on the crystal's structure and ground state.", "The measured crystal that matches it was made under high pressure, and may be only metastable at normal pressure.", "r²SCAN binds monovalent Cu in oxides too weakly against divalent Cu and the metal, by about 0.1 eV for each Cu atom in our test against measurement. So it makes Cu₂O unstable against CuO and Cu, though the real one is stable.", "In our tests on oxides, the gap in r²SCAN with a U missed measured ones by 0.5 eV on average, and was about as often too wide as too narrow.", "r²SCAN+U can choose the wrong magnetic order, or give one to a crystal that really has none."], "structure": {"cell": {"a": 7.379}, "sites": [["Gd", "2a", 0, 0, 0], ["Cu", "6b", 0, 0.5, 0.5], ["Fe", "8c", 0.25, 0.25, 0.25], ["O", "24g", 0, 0.1654, 0.3096]], "relaxed_in": "r²SCAN+U (U = 2.5 eV on Fe)", "starting_structure": "a measured one from the Crystallography Open Database"}, "values": {"has_imaginary_modes": false, "highest_frequency_cm-1": 639, "optical_frequencies_at_gamma_cm-1": [80, 80, 80, 152, 152, 152, 163, 163, 175, 175, 175, 209, 232, 232, 232, 235, 235, 235, 280, 280, 280, 309, 309, 309, 336, 336, 336, 346, 346, 415, 415, 415, 435, 435, 435, 460, 482, 482, 482, 486, 492, 492, 492, 512, 512, 565, 587, 587, 587, 590, 590, 590, 600, 600, 604, 604, 604], "highest_longitudinal_frequency_at_gamma_cm-1": 606, "frequencies_at_zone_boundary_cm-1": {"N": [70, 87, 110, 117, 120, 132, 142, 152, 166, 173, 179, 183, 206, 206, 206, 215, 219, 235, 237, 242, 245, 259, 265, 274, 275, 301, 304, 332, 335, 337, 355, 376, 396, 399, 410, 439, 446, 462, 463, 469, 472, 479, 482, 484, 513, 521, 523, 543, 546, 547, 565, 581, 589, 594, 605, 608, 619, 623, 630, 639], "H": [110, 110, 110, 140, 140, 140, 162, 162, 162, 182, 182, 182, 188, 188, 188, 200, 200, 200, 234, 234, 234, 289, 289, 291, 291, 291, 311, 313, 313, 313, 394, 394, 410, 410, 410, 450, 450, 450, 454, 454, 463, 484, 484, 484, 497, 497, 497, 553, 553, 553, 578, 598, 598, 598, 598, 598, 603, 635, 635, 635]}, "dispersion_cm-1": {"(ζ, 0, 0)": {"ζ = 0": [0, 0, 0, 80, 80, 88, 152, 152, 153, 163, 163, 175, 175, 175, 209, 232, 232, 235, 235, 235, 238, 280, 280, 305, 309, 309, 310, 336, 336, 339, 346, 346, 415, 415, 421, 435, 435, 435, 460, 481, 481, 481, 486, 492, 492, 512, 512, 565, 565, 587, 587, 590, 590, 590, 592, 599, 599, 604, 604, 606], "ζ = 1/2*": [81, 82, 97, 101, 107, 154, 155, 155, 157, 168, 170, 175, 181, 183, 200, 214, 224, 225, 234, 249, 256, 260, 262, 287, 295, 300, 312, 329, 329, 330, 370, 376, 404, 406, 406, 443, 449, 452, 456, 457, 471, 487, 490, 493, 496, 509, 534, 535, 538, 560, 576, 593, 595, 595, 598, 600, 607, 623, 625, 636], "ζ = 1": [110, 110, 110, 140, 140, 140, 162, 162, 162, 182, 182, 182, 188, 188, 188, 200, 200, 200, 234, 234, 234, 289, 289, 291, 291, 291, 311, 313, 313, 313, 394, 394, 410, 410, 410, 450, 450, 450, 454, 454, 463, 484, 484, 484, 497, 497, 497, 553, 553, 553, 578, 598, 598, 598, 598, 598, 603, 635, 635, 635]}, "(ζ, ζ, 0)": {"ζ = 0": [0, 0, 0, 80, 80, 88, 152, 152, 153, 163, 163, 175, 175, 175, 209, 232, 232, 235, 235, 235, 238, 280, 280, 305, 309, 309, 310, 336, 336, 339, 346, 346, 415, 415, 421, 435, 435, 435, 460, 481, 481, 481, 486, 492, 492, 512, 512, 565, 565, 587, 587, 590, 590, 590, 592, 599, 599, 604, 604, 606], "ζ = 1/4*": [55, 62, 90, 92, 94, 125, 152, 153, 159, 161, 172, 175, 179, 188, 204, 216, 218, 236, 237, 245, 247, 274, 278, 294, 296, 302, 309, 331, 335, 335, 350, 359, 406, 409, 413, 438, 447, 449, 457, 467, 473, 485, 488, 494, 495, 515, 522, 544, 556, 567, 574, 583, 592, 594, 603, 604, 608, 612, 621, 626], "ζ = 1/2": [70, 87, 110, 117, 120, 132, 142, 152, 166, 173, 179, 183, 206, 206, 206, 215, 219, 235, 237, 242, 245, 259, 265, 274, 275, 301, 304, 332, 335, 337, 355, 376, 396, 399, 410, 439, 446, 462, 463, 469, 472, 479, 482, 484, 513, 521, 523, 543, 546, 547, 565, 581, 589, 594, 605, 608, 619, 623, 630, 639]}, "(ζ, ζ, ζ)": {"ζ = 0": [0, 0, 0, 80, 80, 88, 152, 152, 153, 163, 163, 175, 175, 175, 209, 232, 232, 235, 235, 235, 238, 280, 280, 305, 309, 309, 310, 336, 336, 339, 346, 346, 415, 415, 421, 435, 435, 435, 460, 481, 481, 481, 486, 492, 492, 512, 512, 565, 565, 587, 587, 590, 590, 590, 592, 599, 599, 604, 604, 606], "ζ = 1/2*": [89, 89, 89, 136, 136, 145, 145, 145, 168, 168, 168, 200, 200, 200, 212, 241, 241, 241, 243, 243, 243, 252, 252, 264, 285, 285, 285, 333, 333, 333, 373, 373, 373, 396, 396, 441, 455, 456, 466, 466, 466, 492, 492, 492, 516, 516, 516, 531, 556, 556, 556, 590, 590, 597, 597, 597, 628, 634, 634, 634], "ζ = 1": [110, 110, 110, 140, 140, 140, 162, 162, 162, 182, 182, 182, 188, 188, 188, 200, 200, 200, 234, 234, 234, 289, 289, 291, 291, 291, 311, 313, 313, 313, 394, 394, 410, 410, 410, 450, 450, 450, 454, 454, 463, 484, 484, 484, 497, 497, 497, 553, 553, 553, 578, 598, 598, 598, 598, 598, 603, 635, 635, 635]}}, "density_of_states": {"bin_width_cm-1": 40, "percent_of_modes": [0, 2, 5, 7, 9, 9, 7, 6, 6, 4, 4, 11, 7, 6, 8, 9]}, "mean_frequency_cm-1": 361, "mean_frequency_by_element_cm-1": {"Gd": 105, "Cu": 270, "Fe": 251, "O": 442}, "debye_temperature_of_the_mean_frequency_K": 693, "widest_gap_cm-1": 14, "branch_groups": [{"branches": 35, "range_cm-1": [0, 421], "kinetic_energy_percent": {"O": 38, "Fe": 32, "Cu": 22}}, {"branches": 25, "range_cm-1": [435, 639], "kinetic_energy_percent": {"O": 91}}], "zero_point_energy_meV_per_atom": 67.2, "vibrational_free_energy_meV_per_atom": {"50 K": 67, "100 K": 66, "200 K": 58, "298 K": 43, "600 K": -38, "1000 K": -202}, "vibrational_entropy_J_per_K_mol_atoms": {"50 K": 0.8, "100 K": 3.7, "200 K": 11.2, "298 K": 18.0, "600 K": 33.0, "1000 K": 45.1}, "isochoric_heat_capacity_J_per_K_mol_atoms": {"50 K": 2.1, "100 K": 6.9, "200 K": 14.8, "298 K": 19.0, "600 K": 23.2, "1000 K": 24.3}, "isochoric_specific_heat_at_298_K_J_per_g_K": 0.499, "mean_on_site_force_constant_N_per_m": {"Gd": 129, "Cu": 359, "Fe": 238, "O": 204}, "rms_displacement_along_one_axis_at_298_K_Å": {"Gd": 0.076, "Cu": 0.06, "Fe": 0.062, "O": 0.073}, "rms_displacement_along_one_axis_at_0_K_Å": {"Gd": 0.034, "Cu": 0.036, "Fe": 0.038, "O": 0.053}}, "ground_state": {"method": "r²SCAN+U", "program": "dft", "energy_above_hull_meV_per_atom": 13, "magnetic_order": "antiferromagnetic"}, "notes_on_the_results": {"notes": ["The zone's boundary is listed only where a wave doubles the cell. The softest mode there has 85% of its kinetic energy on Gd and 11% on Fe, and moves the atoms mostly across the wavevector. Gd moves furthest.", "The forces are those of its calculated antiferromagnetic order at 0 K."]}, "run_times": {"this_property": ["r²SCAN+U single point, 49 runs (spin-polarised): from 25 s (40 atoms, 108 k-points) to 4.2 min (80 atoms, 54 k-points) on 16 vCPUs (AMD EPYC), summing to 1.9 h.", "PBEsol+U single point (40 atoms, 3×3×3 k-mesh, spin-polarised): 17 s on 4 vCPUs (AMD EPYC).", "PBEsol+U single point, 2 runs (40 atoms, spin-polarised): 17 s (5×5×5 k-mesh) and 21 s (128 k-points) on 16 vCPUs (AMD EPYC).", "PBEsol+U relaxation (40 atoms, 54 k-points, spin-polarised, 5 steps): 22 s on 16 vCPUs (AMD EPYC).", "PBEsol+U single point with band energies, 2 runs (40 atoms, 5×5×5 k-mesh, spin-polarised): 21 s (bands at 12 k-points) and 32 s (bands at 32 k-points) on 16 vCPUs (AMD EPYC).", "PBEsol+U DFPT permittivity and Born charges with their ground state (40 atoms, 5×5×5 k-mesh, further k-points of its own for the field's response, spin-polarised): 2.0 min on 16 vCPUs (AMD EPYC).", "phonopy, phonon spectrum and thermal properties from given force constants (20 atoms): 4 s on 4 vCPUs (Intel Xeon).", "phonopy, phonon density of states from given force constants (20 atoms): 2 s on 4 vCPUs (Intel Xeon).", "phonopy, phonon dispersion from given force constants (20 atoms): 2 s on 4 vCPUs (Intel Xeon).", "Together these used 31 vCPU-hours."]}}